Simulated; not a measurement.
{"formula": "AgCu2SnF8", "space_group": "C2/m", "property": "relaxed structure and formation energy", "method": {"name": "r²SCAN+U (U = 3 eV on Cu)", "program": "dft", "known_error": "On oxides, oxysalts and halides of mono- and divalent Cu in our tests, each left out of the fit of its elements' energies, it missed measured formation enthalpies by 0.02 eV per atom on average. Its competing phases and elements may have used one too. Put on one zero, their energies agreed within 0.13 meV per atom in nine of ten, but about one magnetic run in fifty ended in another state."}, "notes": ["A learned potential took the relaxation's first steps, and DFT finished it. No distortion of lower symmetry was looked for, except any that an order of spins or orbitals brings, so the crystal may be unstable against one.", "The values with spin–orbit coupling rest on a further run, with no atom moved and the spins started along c. All the others leave it out.", "The hull is built from a list of measured and predicted phases of these elements, in the same method. Most of those were relaxed by a learned potential and then loosely by DFT, which in a few left the potential's cell as it was.", "The energies of the metals with a U, and of O₂, F₂ and Cl₂, each have a shift that is fitted to measured formation enthalpies.", "The states at the Fermi level are averaged over about 0.1 eV.", "A label such as F1 counts that element's sites, in the structure's order.", "The formation energy is relative to fcc Ag, Cu's fitted energy, grey Sn and F₂'s fitted energy.", "Our list of phases has no other structure of this formula, so none was compared.", "r²SCAN+U can choose the wrong magnetic order, or give one to a crystal that really has none."], "caution": "Some of these results are doubtful; see the notes after them.", "structure": {"cell": {"a": 7.09, "b": 6.799, "c": 7.127, "beta": 100.35}, "sites": [["Ag", "2a", 0, 0, 0], ["Cu", "4i", 0.4762, 0, 0.7761], ["Sn", "2c", 0, 0, 0.5], ["F", "4i", 0.2846, 0, 0.5319], ["F", "4i", 0.3199, 0, 0.0042], ["F", "8j", 0.0189, 0.2023, 0.7016]], "relaxed_in": "r²SCAN+U (U = 3 eV on Cu)", "before_relaxation": {"source": "a calculated one from the Alexandria database", "space_group": "C2/m", "cell": {"a": 7.213, "b": 7.006, "c": 7.189, "beta": 99.12}, "sites": [["Ag", "2a", 0, 0, 0], ["Cu", "4i", 0.4746, 0, 0.7756], ["Sn", "2c", 0, 0, 0.5], ["F", "4i", 0.2852, 0, 0.5403], ["F", "4i", 0.3221, 0, 0.014], ["F", "8j", 0.0076, 0.2002, 0.7021]]}}, "values": {"formation_energy_eV_per_atom": -1.971, "energy_above_hull_meV_per_atom": 106, "band_gap_eV": 0.0, "states_at_fermi_level_per_eV_per_atom": 0.51, "unenhanced_sommerfeld_coefficient_mJ_per_K2_per_mol_of_atoms": 1.21, "density_g_per_cm3": 4.97, "volume_Å3_per_atom": 14.08, "magnetic_order": "ferromagnetic", "kind_of_order_is_decided_in_this_method": true, "net_moment_μB_per_formula_unit": 1.0, "formation_energy_with_spin_orbit_eV_per_atom": -1.968, "band_gap_with_spin_orbit_eV": 0.0, "states_at_fermi_level_with_spin_orbit_per_eV_per_atom": 0.51, "dimensions_of_bonding": 3, "is_polar": false, "nearest_neighbours_Å": {"Cu–F": 1.93, "Sn–F": 1.98, "Ag–F": 2.26}, "neighbours": {"Ag": "6 F (2 at 2.26 and 4 at 2.56 Å, the nearest two 180° apart)", "Cu": "5 F (1 at 1.93, 1 at 2.01 and 3 at 2.13 Å)", "Sn": "6 F (4 at 1.98 and 2 at 1.99 Å) [SnF₆ octahedron]", "F1": "1 Sn at 1.99 Å and 1 Cu at 2.01 Å (Sn–F–Cu 128°)", "F2": "2 Cu at 1.93 and 2.13 Å and 1 Ag at 2.26 Å", "F3": "1 Sn at 1.98 Å, 1 Cu at 2.13 Å (Sn–F–Cu 148°) and 1 Ag at 2.56 Å"}, "shortest_distances_of_other_pairs_Å": {"Cu–Cu": 3.15, "Ag–Sn": 3.56, "Cu–Sn": 3.59, "Ag–Cu": 3.75}, "lowest_mixture_of_other_formulas": [{"formula": "CuSnF6", "space_group": "P-1", "share_of_atoms": 0.667, "formation_energy_eV_per_atom": -2.41, "structure_is_from": "the Materials Project"}, {"formula": "CuF2", "space_group": "P2_1/c", "share_of_atoms": 0.25, "formation_energy_eV_per_atom": -1.878, "structure_is_from": "the Materials Project"}, {"formula": "Ag", "share_of_atoms": 0.083}], "energy_above_that_mixture_meV_per_atom": 106}, "notes_on_the_results": {"notes": ["Occupations of the d shells' natural orbitals, out of 1 for each spin, with U = 3 eV on Cu: Cu, majority 1.00 × 3, 0.99 × 2 and minority 1.00 × 3, 0.99, 0.57.", "The electrons with a U may settle in several states, and this is the lowest that a search found in this cell.", "Its Fermi level lies about 0.3 eV above a gap of about 0.9 eV, with 1 electron between them for every 12 atoms, and about 0.2 eV below a gap of about 0.4 eV, with 1 hole between them for every 12 atoms.", "The crystal comes out as a metal with its U, which suits insulators: a U favours moments, and an order of charges or orbitals that would open a gap can be missed."]}, "run_times": {"relaxation_and_ground_state": ["The learned potential PET-MAD, first guess at the structure, which DFT may not use (12 atoms): 20 s on 4 vCPUs (AMD EPYC).", "r²SCAN+U single point, 5 runs (12 atoms): from 9 s (30 k-points, spin-polarised, light settings) to 15 s (64 k-points, spin-polarised) on 4 vCPUs (AMD EPYC), summing to 63 s.", "r²SCAN+U single point, 19 runs (spin-polarised): from 8 s (12 atoms, 192 k-points, light settings) to 52 s (48 atoms, 48 k-points, light settings) on 16 vCPUs (AMD EPYC), summing to 6.0 min.", "r²SCAN+U search for the lowest filling of the orbitals, 2 runs (12 atoms, 16 k-points, spin-polarised, light settings): 9 to 34 s each on 4 vCPUs (AMD EPYC).", "r²SCAN+U relaxation (12 atoms, 256 k-points, spin-polarised, 7 steps): 29 s on 16 vCPUs (AMD EPYC).", "r²SCAN+U single point with band energies, 2 runs (12 atoms, 600 k-points, spin-polarised): 29 s (bands at 352 k-points) and 37 s (bands at 38 k-points) on 16 vCPUs (AMD EPYC).", "r²SCAN+U single point with density of states (12 atoms, 128 k-points, 1,024-point k-mesh for the density of states, spin-polarised): 25 s on 16 vCPUs (AMD EPYC).", "r²SCAN+U+SOC single point with density of states (12 atoms, 128 k-points, 1,024-point k-mesh for the density of states): 4.2 min on 16 vCPUs (AMD EPYC).", "Together these used 3.4 vCPU-hours."]}}